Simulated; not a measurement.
{"formula": "VNiPd", "space_group": "Imm2", "property": "plasma frequency and Fermi velocity", "method": {"name": "r²SCAN", "program": "The DFT code and BoltzTraP2 26.3.1", "known_error": "In our tests on 28 metals, its plasma frequencies missed the measured ones by 13% in the median and were mostly too high, most of all in the magnets Fe and FeSn, at 1.7 and 2.6 times the measured."}, "notes": ["BoltzTraP2 interpolated the bands from 2760 irreducible k-points. The sums over the Fermi surface are at 300 K, without spin–orbit coupling. The plasma frequency is Drude's, unscreened. All electrons are taken to have one mean free path λ, which isn't calculated. Correlations that make electrons heavier are left out.", "These are the figures of the magnetic order that is given, and can change much with that order.", "The remaining notes are on the crystal's structure and ground state.", "A non-collinear magnetic order, of which none was calculated, may be lower.", "r²SCAN can give a metal moments that are too large, or that the real one lacks, and can choose the wrong order."], "caution": "The crystal's structure or ground state is in some doubt; see the notes after the results.", "structure": {"cell": {"a": 2.715, "b": 3.492, "c": 8.077}, "sites": [["V", "2a", 0, 0, 0], ["Ni", "2a", 0, 0, 0.3526], ["Pd", "2a", 0, 0, 0.677]], "relaxed_in": "r²SCAN", "starting_structure": "a calculated one from the Alexandria database"}, "values": {"plasma_frequency_eV": 3.17, "rms_fermi_velocity_1e5_m_per_s": 2.83, "resistivity_times_mean_free_path_1e-16_ohm_m2": 15.0, "lowest_plasma_frequency_eV": 2.46, "highest_plasma_frequency_eV": 3.48, "resistivity_times_mean_free_path_along_best_axis_1e-16_ohm_m2": 11.6, "resistivity_times_mean_free_path_along_worst_axis_1e-16_ohm_m2": 23.6}, "ground_state": {"method": "r²SCAN", "program": "dft", "energy_above_hull_meV_per_atom": 54, "magnetic_order": "antiferromagnetic"}, "notes_on_the_results": {"notes": ["The plasma frequency is 3.48 eV along b, 3.47 along a and 2.46 along c, with a root mean square of 3.17. On their own k-mesh, these sums have 0.61 states per eV and atom at the Fermi level.", "The resistivity times λ is 11.6 × 10⁻¹⁶ Ω m² along b, 13.9 along a and 23.6 along c, with a harmonic mean of 15.0.", "The remaining notes are on the crystal's structure and ground state.", "In its magnetic order, a distortion shifts atoms by up to 0.03 Å, which is averaged out in the structure that is given."]}, "run_times": {"this_property": ["r²SCAN single point with band energies, 15 runs (12 atoms, 1,920 k-points, spin-polarised): from 1.8 min (bands at 156 k-points) to 3.2 min (bands at 320 k-points) on 16 vCPUs (AMD EPYC), summing to 32 min.", "BoltzTraP2, band interpolation and Boltzmann transport, 4 runs (12 atoms, 14 bands): from 6 s (156 irreducible k-points) to 55 s (2,760 irreducible k-points) on 4 vCPUs (AMD EPYC), summing to 77 s.", "Together these used 8.6 vCPU-hours."]}}